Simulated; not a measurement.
{"formula": "C7H8S3", "space_group": "P2_12_12_1", "property": "spin–orbit splittings at the band edges", "method": {"name": "r²SCAN with spin–orbit coupling", "program": "dft", "known_error": "In our tests on 11 semiconductors with no atom heavier than tellurium, r²SCAN's split-off energies were typically 5% under the measured ones (in Carrier and Wei, arXiv:cond-mat/0403409), while its gaps are usually too narrow, and its spin splittings have had only one test against measurement (Sakano et al., arXiv:1205.3005)."}, "notes": ["The bands, and so the gap, were made self-consistent with spin–orbit coupling, with no atom moved.", "Coordinates of k are in the reciprocal axes of the conventional cell.", "The remaining notes are on the crystal's structure and ground state.", "In a crystal of molecules, the gap in r²SCAN+rVV10 was typically 35 to 45% narrower than by G₀W₀ in our tests."], "values": {"r²SCAN_gap_without_the_coupling_eV": 3.58, "r²SCAN_gap_with_the_coupling_eV": 3.58, "valence_top_at": "near k = (0.33, 0.17, 0)", "conduction_bottom_at": "near k = (0, 0, 0.17)", "valence_spin_splitting_meV": 1, "conduction_spin_splitting_meV": 1, "conduction_spin_splitting_coefficient_α_eV_Å": "under 0.05"}, "structure": {"cell": {"a": 7.995, "b": 8.131, "c": 12.256}, "sites": [["C", "4a", 0.0267, 0.1947, 0.2573], ["C", "4a", 0.0996, 0.4988, 0.8165], ["C", "4a", 0.1462, 0.0886, 0.0736], ["C", "4a", 0.1571, 0.2099, 0.1677], ["C", "4a", 0.1958, 0.5281, 0.4511], ["C", "4a", 0.2113, 0.5998, 0.992], ["C", "4a", 0.2386, 0.4132, 0.8494], ["H", "4a", 0.0199, 0.0702, 0.2906], ["H", "4a", 0.0291, 0.4837, 0.7419], ["H", "4a", 0.0607, 0.2765, 0.3246], ["H", "4a", 0.1455, 0.9613, 0.1022], ["H", "4a", 0.156, 0.3353, 0.1355], ["H", "4a", 0.2202, 0.8079, 0.706], ["H", "4a", 0.232, 0.6661, 0.0673], ["H", "4a", 0.2437, 0.8966, 0.5215], ["S", "4a", 0.0264, 0.6148, 0.5214], ["S", "4a", 0.0457, 0.6466, 0.9093], ["S", "4a", 0.1854, 0.7585, 0.2789]], "relaxed_in": "r²SCAN+rVV10", "starting_structure": "a measured one from the Crystallography Open Database"}, "ground_state": {"method": "r²SCAN+rVV10", "program": "dft", "energy_above_hull_meV_per_atom": 146, "magnetic_order": "none"}, "notes_on_the_results": {"notes": ["Without the coupling, neither edge is a threefold level that lies clear of the other bands, so no split-off energy is given.", "Spins at the valence edge: the band's two branches lie within 1 meV of each other. The edge lies 0.184 Å⁻¹ from the zone-boundary point k = (0.5, 0, 0), where time reversal makes them meet, and 44 meV higher than the band there. That is more than the splitting, so the edge has been moved by something else, and no linear coefficient describes it.", "Spins at the conduction edge: the band's two branches lie within 1 meV of each other. Near Γ they have no splitting that is linear in k, or one with a coefficient under 0.05 eV Å. The fit gives about 0.008, which is too small to be resolved here."]}, "run_times": {"this_property": ["r²SCAN single point, 2 runs (72 atoms): 13 s (18 k-points) and 31 s (75 k-points) on 16 vCPUs (AMD EPYC).", "r²SCAN single point with band energies, 2 runs (72 atoms, 18 k-points): 19 s (bands at 11 k-points) and 45 s (bands at 48 k-points) on 16 vCPUs (AMD EPYC).", "r²SCAN+SOC single point with band energies (72 atoms, 18 k-points, with a search for the band edges over many further k-points): 3.5 min on 16 vCPUs (AMD EPYC).", "Together these used 84 vCPU-minutes."]}}